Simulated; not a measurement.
{"formula": "Mg2Ni3Si", "space_group": "R-3m", "property": "surface energy and work function", "of": {"face": "(0 0 0 1)", "termination": "half a plane of Si, with Mg at 0.45 Å beneath it as cut"}, "method": {"name": "r²SCAN on a slab", "program": "dft", "known_error": "In our r²SCAN tests, work functions were 0.2 eV too low on average and up to 0.7 (37 faces of 16 crystals), and five elements' mean surface energies within 21% of measurement; compounds' are untested."}, "notes": ["The slab has no spin, so any moment that Ni would take up at the face is left out.", "The surface stress is rough: in our test on one face of a metal, it went from 0.8 to 1.9 N/m with the mesh and the thickness.", "The cut leaves half of one plane on each side, and a face that ends in a whole plane can have very different values.", "The cut breaks 28.3 Mg–Ni (2.69 Å), 14.1 Mg–Mg (3.00 Å), 14.1 Mg–Si (2.89 Å) and 14.1 Ni–Si (2.32 Å) bonds per nm², for the two new faces together.", "The slab is bare and stoichiometric. A learned potential (PET-OMat) chose its cut and starting positions, from which r²SCAN relaxed it. A reconstruction may have been missed, and no other thickness was tried."], "values": {"surface_energy_J_per_m2": 1.94, "work_function_eV": 3.72, "tensile_surface_stress_averaged_over_directions_N_per_m": 2.2, "outer_atoms_move_out_from_slab_middle_A": {"Si": -0.13}}, "structure": {"cell": {"a": 4.949, "c": 10.97}, "sites": [["Mg", "6c", 0, 0, 0.3746], ["Ni", "9d", 0.5, 0, 0.5], ["Si", "3a", 0, 0, 0]], "relaxed_in": "r²SCAN", "starting_structure": "a calculated one from the Materials Project", "slab": {"atoms": 48, "thickness_A": 14.6, "surface_cell": {"a": 4.95, "b": 8.57, "gamma": 90.0}}}, "ground_state": {"method": "r²SCAN", "program": "dft", "energy_above_hull_meV_per_atom": 0, "magnetic_order": "none"}, "notes_on_the_results": {"notes": ["Another cut of this face gives 1.95 J/m², as the mean of its two sides."]}, "run_times": {"this_property": ["The learned potential PET-OMat, first guess at the structure, which DFT may not use (6 atoms): 9 s on 4 vCPUs (AMD EPYC).", "The learned potential PET-OMat, screening and relaxations of candidate slabs, 3 runs (at most 112 atoms): from 28 s (1 face) to 2.5 min (12 faces) on 16 vCPUs, summing to 3.9 min.", "r²SCAN relaxation in a fixed cell, 6 runs (cell with vacuum): from 21 s (24 atoms, 64 k-points, 4 steps) to 2.0 min (60 atoms, 32 k-points, 4 steps) on 16 vCPUs (AMD EPYC), summing to 6.5 min.", "r²SCAN single point, 9 runs: from 26 s (24 atoms, 121 k-points, cell with vacuum) to 3.1 min (60 atoms, 72 k-points, cell with vacuum) on 16 vCPUs (AMD EPYC), summing to 12 min.", "r²SCAN single point, 3 runs (6 atoms): from 34 s (2,178 k-points) to 70 s (2,640 k-points) on 4 vCPUs (AMD EPYC), summing to 2.3 min.", "Together these used 6.2 vCPU-hours.", "These runs were for 6 cuts of its faces together."]}}